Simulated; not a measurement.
{"formula": "Tl2CrPu3O12", "space_group": "C2/m", "property": "orbital make-up of the electronic states", "method": {"name": "r²SCAN+U (U = 1 eV on Cr and 1 eV on Pu), with Löwdin's projections of the states", "program": "dft", "known_error": "We haven't tested it with a U on an f shell, and without a U another choice of orbitals often changes a share by 10 to 60% of itself, and typically moves a centre by 0.1 eV, or by 0.3 for an early metal's d and 0.7 for a metal's p."}, "notes": ["The DFT code projects the states on free atoms' orbitals, made orthogonal by Löwdin's method, and our own script averages over energy, so counts and shares are approximate.", "A shell's centre is the mean energy of the middle 80% of its filled states, over all its element's atoms, and its marks are the means around their 10% and 90% points. Its count includes its share of the bonds, so a formally empty shell has one too.", "What a shell has below the lowest energy that is counted, as in the 2s bands of N, O and F, is left out, so its count can be short.", "Energies are from the valence-band top, and states are counted down to −12 eV, or −17 for Tl 6s. A shell may have gaps between its marks, so its centre is a mean and needn't be a level. Weight in a distant band can pull a mark far out, and the centre too.", "The U lowers the filled states of the shell that it acts on and raises the empty ones, so these figures depend on its size.", "In reality the 5f states of Pu are much changed by spin–orbit coupling and by correlation, which are left out, so their figures are only a rough guide.", "The shares of the highest filled and the lowest empty state are means over any states that are degenerate with them. Those within 0.3 eV can differ, since a flatter band nearby can outweigh that state.", "The rest of the states lies in shells that aren't named, such as most elements' outer s, or in no orbital, as between the atoms. Most metals' empty p shells aren't projected on, so their neighbours' counts and shares take in part of that weight.", "The d shell of Pu is wide enough to take in part of the neighbours' states, so its weight in the filled states can be too high.", "These states are calculated without spin–orbit coupling, which would split Tl 6p.", "The remaining notes are on the crystal's structure and ground state.", "In our tests on oxides, the gap in r²SCAN with a U missed measured ones by 0.5 eV on average, and was about as often too wide as too narrow.", "With spin–orbit coupling a gap in r²SCAN+U is usually too narrow, so it needn't be nearer the real one than the gap without.", "r²SCAN+U can choose the wrong magnetic order, or give one to a crystal that really has none.", "With a U, an order of the d orbitals can distort a crystal far more than it really does."], "caution": "The crystal's structure or ground state is in some doubt; see the notes after the results.", "values": {"filled_shells": {"Tl 6s": {"electrons_per_atom": 1.9, "centre_eV": -3.11, "lower_mark_eV": -5.4, "upper_mark_eV": -1.6}, "Tl 6p": {"electrons_per_atom": 0.3, "centre_eV": -3.45, "lower_mark_eV": -5.1, "upper_mark_eV": -1.3}, "Cr 3d": {"electrons_per_atom": 4.0, "centre_eV": -2.42, "lower_mark_eV": -4.9, "upper_mark_eV": -0.3}, "Pu 6d": {"electrons_per_atom": 1.6, "centre_eV": -4.18, "lower_mark_eV": -5.4, "upper_mark_eV": -2.4}, "Pu 5f": {"electrons_per_atom": 4.8, "centre_eV": -2.2, "lower_mark_eV": -4.0, "upper_mark_eV": -0.8}, "O 2p": {"electrons_per_atom": 4.5, "centre_eV": -3.05, "lower_mark_eV": -4.9, "upper_mark_eV": -1.2}}, "shares_within_0.3_eV_of_the_valence_band_top_percent": {"Cr 3d": 42, "O 2p": 41, "Pu 5f": 11, "Pu 6d": 2, "Tl 6p": 1, "the rest": 2}, "shares_within_0.3_eV_of_the_conduction_band_bottom_percent": {"Pu 5f": 75, "O 2p": 17, "Cr 3d": 3, "Tl 6p": 1, "the rest": 3}, "shares_of_the_highest_filled_state_percent": {"O 2p": 47, "Cr 3d": 45, "Pu 5f": 4, "Pu 6d": 3, "the rest": 2}, "shares_of_the_lowest_empty_state_percent": {"Pu 5f": 77, "Cr 3d": 12, "O 2p": 5, "Tl 6p": 1, "the rest": 5}, "other_spins_edge_below_the_valence_band_top_eV": 0.63, "other_spins_edge_above_the_conduction_band_bottom_eV": 0.39, "top_and_bottom_have_opposite_spins": false}, "structure": {"cell": {"a": 12.221, "b": 7.784, "c": 7.23, "beta": 125.85}, "sites": [["Tl", "4i", 0.3647, 0, 0.1327], ["Cr", "2a", 0, 0, 0], ["Pu", "2c", 0, 0, 0.5], ["Pu", "4f", 0.25, 0.25, 0.5], ["O", "4i", 0.0701, 0, 0.8102], ["O", "4i", 0.2233, 0, 0.608], ["O", "8j", 0.0939, 0.2943, 0.4796], ["O", "8j", 0.1374, 0.1753, 0.1779]], "relaxed_in": "r²SCAN+U (U = 1 eV on Cr and 1 eV on Pu)", "starting_structure": "a calculated one from the Alexandria database"}, "ground_state": {"method": "r²SCAN+U", "program": "dft", "energy_above_hull_meV_per_atom": 213, "magnetic_order": "ferromagnetic"}, "notes_on_the_results": {"notes": ["The remaining notes are on the crystal's structure and ground state.", "The crystal's relaxation moved far from the starting structure.", "The crystal's relaxation began in space group R-3m with 18 atoms in the primitive cell, and didn't keep that symmetry.", "The ground state's moments on plutonium are the spins alone, without the orbital moments that spin–orbit coupling brings. The real moments on plutonium, and their order, may be quite different, or they may vanish.", "The electrons with a U may settle in several states, and this is the lowest that a search found in this cell."]}, "run_times": {"this_property": ["r²SCAN+U single point with density of states (18 atoms, 80 k-points, 810-point k-mesh for the density of states, spin-polarised): 2.5 min on 16 vCPUs (Intel Xeon)."]}}